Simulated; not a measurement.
{"formula": "MnZn2Ga", "space_group": "P4/mmm", "property": "orbital make-up of the electronic states", "method": {"name": "r²SCAN, with Löwdin's projections of the states", "program": "our DFT code", "known_error": "In our tests on 61 crystals, our DFT code and VASP agreed within 0.05 eV on a centre and 1 point on a share nine times in ten, but another choice of orbitals often changes a share by 10 to 60% of itself, and typically moves a centre by 0.1 eV, or by 0.3 for an early metal's d and 0.7 for a metal's p."}, "notes": ["Our DFT code projects the states on free atoms' orbitals, made orthogonal by Löwdin's method, and our own script averages over energy, so counts and shares are approximate.", "A shell's centre is the mean energy of the middle 80% of its filled states, over all its element's atoms, and its marks are the means around their 10% and 90% points. Its count includes its share of the bonds, so a formally empty shell has one too.", "In our tests against measurement (in arXiv:1505.05245 and arXiv:2007.11150), r²SCAN put the d states of Zn and Cd 1.6 to 3.2 eV too high.", "Energies are from the Fermi level, and states are counted down to −12 eV, or −17 for Zn 3d, Ga 4s and Ga 4p. A shell may have gaps between its marks, so its centre is a mean and needn't be a level. Weight in a distant band can pull a mark far out, and the centre too.", "Densities of states are of both spins, and are converged to about 5%, except beside narrow peaks and in dips. Those at the Fermi level are averaged over about 0.1 eV, so beside a steep edge they take in its tail.", "The rest of the states lies in shells that aren't named, such as most elements' outer s, or in no orbital, as between the atoms. Most metals' empty p shells aren't projected on, so their neighbours' counts and shares take in part of that weight.", "The remaining notes are on the crystal's structure and ground state.", "r²SCAN can give a metal moments that are too large, or that the real one lacks, and can choose the wrong order."], "caution": "The crystal's structure or ground state is in some doubt; see the notes after the results.", "values": {"filled_shells": {"Mn 3d": {"electrons_per_atom": 5.9, "centre_eV": -2.74, "lower_mark_eV": -4.4, "upper_mark_eV": -0.8}, "Zn 3d": {"electrons_per_atom": 9.9, "centre_eV": -7.87, "lower_mark_eV": -8.3, "upper_mark_eV": -7.4}, "Ga 4s": {"electrons_per_atom": 1.5, "centre_eV": -7.17, "lower_mark_eV": -10.2, "upper_mark_eV": -2.6}, "Ga 4p": {"electrons_per_atom": 3.2, "centre_eV": -3.89, "lower_mark_eV": -8.3, "upper_mark_eV": -0.9}}, "states_at_the_fermi_level_per_eV_per_atom": 0.31, "mean_states_per_eV_per_atom_in_ranges_from_the_fermi_level": {"−1.5 to 0 eV": 0.41, "−0.3 to 0 eV": 0.31, "0 to 0.3 eV": 0.31, "0 to 1.5 eV": 0.35}, "shares_at_the_fermi_level_percent": {"Mn 3d": 48, "Ga 4p": 21, "Ga 4s": 5, "Zn 3d": 1, "the rest": 25}, "states_at_the_fermi_level_per_eV_per_atom_of_its_element": {"Mn 3d": 0.59, "Zn 3d": 0.009, "Ga 4s": 0.061, "Ga 4p": 0.25}}, "structure": {"cell": {"a": 3.781, "c": 3.911}, "sites": [["Mn", "1a", 0, 0, 0], ["Zn", "2e", 0, 0.5, 0.5], ["Ga", "1c", 0.5, 0.5, 0]], "relaxed_in": "r²SCAN", "starting_structure": "a calculated one from the Alexandria database"}, "ground_state": {"method": "r²SCAN", "program": "our DFT code", "energy_above_hull_meV_per_atom": 0, "magnetic_order": "ferromagnetic", "kind_of_order_is_decided_in_this_method": false}, "notes_on_the_results": {"notes": ["Within 1.5 eV of the Fermi level the density of states, per eV and atom and averaged over about 0.1 eV, is highest (0.59) at the upper end of that range. Within 1.5 eV of the Fermi level it is lowest (0.30) at +0.90 eV.", "The remaining notes are on the crystal's structure and ground state.", "The magnetic order is undecided, since the lowest states are too close to rank with confidence."]}, "run_times": {"this_property": ["Our DFT code, r²SCAN single point with density of states (4 atoms, 9×9×9 k-mesh, 17×17×17 k-mesh for the density of states, spin-polarised): 36 s on 4 vCPUs (AMD EPYC)."]}}